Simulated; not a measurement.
{"formula": "Ca3ZnPu2N6", "space_group": "C2/m", "property": "altermagnetism and spin splitting", "method": {"name": "r²SCAN", "program": "dft", "known_error": "Its classing of a given order agreed with a second analysis for all 137 antiferromagnets in our tests, so it is as sure as the calculated order and structure."}, "notes": ["These values belong to the calculated collinear order, which may well not be the real one, and another order would have others.", "In the calculated order, spins are parallel out to 5.64 Å, and opposed in all of the Pu–Pu pairs at 5.71 Å and in 1/3 at 6.17 Å. The real crystal's pattern can be another.", "The values leave out spin–orbit coupling.", "The remaining notes are on the crystal's structure and ground state.", "A partly filled 5f shell has several states in r²SCAN, and a calculation can end in one that is up to 0.1 eV per atom above the lowest, with another gap and another ranking of the magnetic orders.", "The moments on plutonium are the spins alone, without the orbital moment, which opposes the spin and is usually as large or larger. The real moments on plutonium, and their order, may be quite different, or they may vanish.", "r²SCAN puts the filled 5f levels of plutonium too high and the empty ones too low, so the real gap may be much wider than r²SCAN's.", "With spin–orbit coupling a gap in r²SCAN is usually too narrow, so it needn't be nearer the real one than the gap without.", "r²SCAN can choose the wrong magnetic order, or give one to a crystal that really has none."], "caution": "The crystal's structure or ground state is in some doubt; see the notes after the results.", "structure": {"cell": {"a": 5.637, "b": 10.964, "c": 5.708, "beta": 100.72}, "sites": [["Ca", "2a", 0, 0, 0], ["Ca", "4g", 0, 0.346, 0], ["Zn", "2d", 0, 0.5, 0.5], ["Pu", "4h", 0, 0.1631, 0.5], ["N", "4i", 0.2675, 0, 0.7195], ["N", "8j", 0.2007, 0.1753, 0.261]], "relaxed_in": "r²SCAN", "starting_structure": "a calculated one from the Alexandria database"}, "values": {"is_altermagnet": false, "largest_spin_moment_within_a_sphere_μB": 2.62}, "ground_state": {"method": "r²SCAN", "program": "dft", "energy_above_hull_meV_per_atom": 14, "magnetic_order": "antiferromagnetic", "kind_of_order_is_decided_in_this_method": false}, "notes_on_the_results": {"notes": ["It isn't an altermagnet, since a translation takes one spin's atoms to the other's, which makes the two spins' bands the same at every k-point. None of the orders that were searched is one.", "The remaining notes are on the crystal's structure and ground state.", "The magnetic order is undecided, since the lowest states are too close to rank with confidence.", "The gap depends on the order: in r²SCAN and on the same k-points, another state, with a net moment of 6.0 μB per formula unit, has a gap that is 0.15 eV narrower."]}}